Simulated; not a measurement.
{"formula": "NbBr5", "space_group": "P-1", "property": "relaxed structure and ground state", "method": {"name": "AM05", "program": "VASP 6.6.1", "in_general": "The crystal is relaxed with density functional theory in VASP, a plane-wave PAW code, using AM05, a GGA functional, with spin. DFT starts from a learned potential's guess (PET-MAD or PET-OMat) where that lies near the starting structure, and from the starting structure too where the guess goes far. A few collinear magnetic orders are tried wherever a moment survives, and the relaxation keeps the starting symmetry unless such an order lowers it. All this is at 0 K, for perfectly ordered crystals, without zero-point energy, spin–orbit coupling, a Hubbard U or long-range dispersion forces. VASP gives the energies, forces and stresses, and our own optimiser moves the atoms and the cell, with the stress corrected for the finite cutoff."}, "caution": "Some of these results are doubtful; see the notes after them.", "structure": {"cell": {"a": 10.852, "b": 11.328, "c": 14.14, "alpha": 112.49, "beta": 91.28, "gamma": 117.45}, "sites": [["Nb", "2i", 0.0442, 0.1333, 0.1624], ["Br", "2i", 0.0986, 0.9215, 0.7149], ["Br", "2i", 0.0877, 0.7666, 0.8928], ["Br", "2i", 0.1556, 0.1331, 0.9931], ["Br", "2i", 0.1664, 0.0036, 0.1817], ["Br", "2i", 0.2498, 0.3766, 0.2696]], "relaxed_in": "AM05", "starting_structure": "a measured one from the Crystallography Open Database", "before_relaxation": {"space_group": "P-1", "cell": {"a": 6.461, "b": 7.031, "c": 9.584, "alpha": 108.84, "beta": 90.89, "gamma": 116.16}, "sites": [["Nb", "2i", 0.1066, 0.2225, 0.2237], ["Br", "2i", 0.0778, 0.815, 0.5637], ["Br", "2i", 0.1233, 0.6183, 0.8526], ["Br", "2i", 0.2479, 0.1873, 0.9552], ["Br", "2i", 0.3074, 0.0057, 0.2482], ["Br", "2i", 0.4542, 0.5844, 0.3336]]}}, "values": {"volume_Å3_per_atom": 115.23, "density_g_per_cm3": 1.18, "formation_energy_eV_per_atom": -0.87, "band_gap_eV": 1.8, "least_direct_gap_eV": 1.8, "magnetic_order": "none"}, "measured": ["The calculation began from the structure of COD 8102968 (Tragl and Meyer, Zeitschrift für Kristallographie - New Crystal Structures 222, 161, 2007)."], "notes_on_the_results": {"notes": ["Relaxed NbBr₅: space group P-1, 12 atoms in the primitive cell, 115.23 Å³ per atom, 1.18 g/cm³", "Neighbours: Nb has 6 Br (2 at 2.42, 2 at 2.46 and 2 at 2.71 Å) [NbBr₆ octahedron, uneven bonds, angles 78 to 104°]. Br1 has 1 Nb at 2.42 Å. Br2 has 1 Nb at 2.46 Å. Br3 has 2 Nb at 2.71 Å (102° apart). Br4 has 1 Nb at 2.46 Å. Br5 has 1 Nb at 2.42 Å.", "The strongest bonds, judged by their lengths, form separate Nb₂Br₁₀ groups, and the shortest contact between those is Br–Br at 7.09 Å.", "DFT ends in this structure from a learned potential's guess, which lay near the starting structure.", "Formation energy: −0.870 eV per atom, from bcc Nb (space group Im-3m) and solid Br₂ (space group Cmce).", "Magnetism: no moments survive from a start with parallel spins.", "Band gap (AM05): 1.80 eV, direct, at the zone-boundary point k = (0.5, −0.5, 0). The valence bands are as high at the zone-boundary point k = (0.5, −0.5, 0.5), to within 0.01 eV. The conduction bands are as low at the zone-boundary point k = (0, 0, 0.5), to within 0.01 eV. Here k is in the reciprocal axes of the conventional cell."], "on_the_method": {"caveats": ["Its layers, chains or molecules are all but unbound in this functional, so its volume probably depends on where the relaxation stopped."]}}, "run_times": {"this_calculation": ["VASP, AM05 single point (12 atoms, 18 k-points, spin-polarised, light settings): 95 s on 16 vCPUs (AMD EPYC).", "The learned potential PET-OMat, finite-difference Hessian to precondition DFT's relaxation, 4 runs (12 atoms): 8 to 12 s each on 4 vCPUs, summing to 40 s.", "VASP, AM05 relaxation, 4 runs (12 atoms): from 77 min (8 k-points, 6 steps) to 2.3 h (18 k-points, 20 steps) on 16 vCPUs (AMD EPYC), summing to 6.6 h.", "VASP, AM05 single point with band energies (12 atoms, 12 k-points, bands at 107 k-points): 21 min on 16 vCPUs (AMD EPYC).", "Together these used 112 vCPU-hours."]}}